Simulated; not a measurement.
{"formula": "Ca2Al3O5(OH)3", "space_group": "Cmce", "property": "band gap under pressure", "method": {"name": "r²SCAN, from cells of slightly less and more volume with the shape and atoms relaxed, at 0 K", "program": "dft", "known_error": "In our tests of r²SCAN on nine mostly stiff crystals without moments, the gap's dE/d ln V was on average 1.0 eV from the measured one and its dE/dP 7 meV per GPa, though a soft crystal's error per GPa can be many times that."}, "notes": ["The remaining notes are on the crystal's structure and ground state.", "The gap in r²SCAN is typically 20 to 30% too narrow, by our tests."], "values": {"gap_slope_with_pressure_meV_per_GPa": 46.4, "gap_slope_with_log_volume_eV": -4.33, "least_direct_gap_slope_with_log_volume_eV": -4.62, "hydrostatic_bulk_modulus_GPa": 93.3}, "structure": {"cell": {"a": 12.811, "b": 8.846, "c": 12.391}, "sites": [["Ca", "8d", 0.1417, 0, 0], ["Ca", "8f", 0, 0.2135, 0.3499], ["Al", "8e", 0.25, 0.1125, 0.25], ["Al", "16g", 0.1228, 0.1355, 0.6295], ["O", "8f", 0, 0.0334, 0.8888], ["O", "8f", 0, 0.0514, 0.6458], ["O", "16g", 0.1301, 0.2228, 0.4982], ["O", "16g", 0.1382, 0.2217, 0.225], ["O", "16g", 0.221, 0.0046, 0.3668], ["H", "8f", 0, 0.0131, 0.1813], ["H", "16g", 0.1729, 0.1582, 0.4514]], "relaxed_in": "r²SCAN", "starting_structure": "a calculated one from the Materials Project"}, "ground_state": {"method": "r²SCAN", "program": "dft", "energy_above_hull_meV_per_atom": 0, "band_gap_eV": 5.27, "magnetic_order": "none"}, "notes_on_the_results": {"notes": ["With 2% less and more volume (steps of 0.02 in ln V), and the shape and atoms relaxed, the pressure changes by +1.95 and −1.78 GPa, which is a bulk modulus of 93.3 GPa. Each 1% of volume changes a by 0.22%, b by 0.38% and c by 0.40%.", "The r²SCAN gap changes by +86 meV when squeezed and by −87 meV when stretched, so dE/d ln V is −4.33 eV and dE/dP is 46.4 meV per GPa.", "The least direct gap changes by +94 meV when squeezed and by −90 meV when stretched, so its dE/d ln V is −4.62 eV and its dE/dP is 49.6 meV per GPa."]}, "run_times": {"this_property": ["r²SCAN relaxation in a fixed cell, 6 runs (64 atoms, 63 k-points): from 20 s (3 steps) to 72 s (5 steps) on 16 vCPUs, summing to 3.5 min.", "r²SCAN single point with band energies, 3 runs (64 atoms, 18 k-points, bands at 13 k-points): 12 to 14 s each on 16 vCPUs (AMD EPYC), summing to 38 s.", "Together these used 67 vCPU-minutes."]}}